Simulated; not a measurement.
{"material": "amorphous Si₆₁B₃₉ oxynitride with 23% N", "nominal_atomic_percent": {"B": 14.89, "N": 14.22, "O": 47.6, "Si": 23.29}, "how_its_cells_were_made": "The learned potential PET-MAD-S 1.6 cooled 6 melts of about 100 atoms (starting temperature 3900 to 4500 K) at 110 to 120 K/ps, with its pressure corrected to DFT's, to 45% of their starting temperature, and then to 300 K in a few ps. VASP, in r²SCAN+rVV10 without spin, then relaxed each glass's atoms and volume at 0 K. Springs kept the hot anions from pairing. So fast a quench leaves more disorder than a real glass has, and the composition may really crystallise or unmix.", "caution": "Some of these results are doubtful; see the notes after them.", "cell": "Number 5 of 6. One cell's values scatter about the glass's.", "atoms_in_the_cell": {"B": 16, "N": 14, "O": 49, "Si": 23}, "structure": {"method": "A learned potential's quench, last relaxed in r²SCAN+rVV10 by our DFT code.", "cubic_cell_side_angstrom": 11.34, "positions_angstrom": {"B": [[7.16, 7.6, 4.77], [8.6, 3.99, 5.23], [9.33, 8.3, 3.73], [3.88, 5.68, 6.66], [10.25, 4.09, 8.75], [10.22, 10.32, 7.76], [0.68, 0.96, 3.02], [5.47, 10.86, 5.76], [1.22, 2.52, 4.79], [3.67, 3.6, 8.08], [3.25, 2.23, 3.44], [0.91, 0.44, 0.78], [9.78, 5.8, 10.16], [1.62, 9.63, 0.68], [2.0, 2.61, 1.39], [7.46, 5.26, 10.56]], "N": [[2.81, 3.22, 2.42], [6.99, 1.99, 9.68], [4.98, 5.16, 5.91], [6.3, 10.72, 6.97], [2.65, 2.16, 4.72], [4.09, 3.52, 9.52], [10.69, 6.71, 9.47], [8.01, 8.61, 4.18], [1.15, 1.44, 1.7], [0.71, 10.63, 0.25], [11.31, 4.57, 7.92], [7.23, 4.47, 5.36], [7.98, 0.15, 4.82], [8.5, 6.0, 10.69]], "O": [[1.99, 10.58, 9.06], [9.11, 3.51, 8.26], [6.86, 7.7, 6.09], [0.76, 3.36, 5.73], [3.69, 2.5, 7.29], [8.74, 1.2, 2.49], [6.18, 3.5, 7.89], [2.8, 9.39, 11.3], [11.3, 10.96, 7.26], [8.99, 10.46, 7.18], [6.64, 2.22, 3.55], [9.64, 4.66, 5.82], [0.56, 10.98, 3.35], [9.88, 7.15, 4.26], [5.76, 10.13, 4.62], [10.62, 7.8, 6.74], [1.41, 6.83, 7.97], [6.73, 5.9, 7.89], [7.36, 10.3, 2.4], [4.29, 1.4, 3.06], [3.67, 5.01, 0.59], [4.88, 4.9, 3.22], [2.02, 9.18, 6.89], [0.72, 8.48, 4.46], [1.35, 8.93, 1.87], [8.94, 2.83, 4.59], [0.54, 5.92, 5.47], [3.27, 8.24, 9.0], [2.18, 0.49, 6.74], [6.02, 8.43, 8.43], [10.42, 9.38, 8.75], [9.15, 0.99, 9.2], [4.57, 10.43, 9.32], [5.31, 3.21, 1.4], [10.09, 9.14, 2.94], [0.36, 1.91, 3.94], [8.52, 7.7, 8.21], [1.83, 5.15, 9.98], [6.56, 6.67, 3.98], [4.53, 0.49, 5.7], [3.31, 4.85, 7.6], [3.55, 7.01, 6.59], [8.49, 0.07, 0.17], [6.33, 0.93, 1.26], [10.29, 4.45, 10.09], [6.38, 4.54, 10.42], [2.11, 2.98, 0.07], [7.94, 1.6, 6.99], [7.13, 10.55, 9.52]], "Si": [[8.11, 1.63, 3.94], [5.88, 5.27, 4.47], [2.95, 4.2, 10.68], [10.1, 7.85, 8.31], [8.27, 2.16, 8.46], [0.72, 5.76, 8.94], [7.79, 0.26, 1.57], [0.38, 9.37, 3.11], [7.86, 0.51, 10.1], [2.59, 7.83, 7.61], [3.16, 9.69, 9.74], [4.14, 4.22, 1.93], [7.05, 7.46, 7.66], [5.63, 1.92, 2.31], [7.85, 0.04, 6.53], [11.22, 4.61, 6.21], [5.83, 3.28, 9.5], [5.96, 10.05, 8.54], [3.31, 1.43, 6.13], [11.15, 7.36, 5.26], [1.52, 10.61, 7.51], [6.36, 4.72, 6.83], [7.28, 10.12, 4.0]]}}, "density": {"method": "The volume that VASP's r²SCAN+rVV10 gave after the learned potential's quench.", "known_error": "It was 4% from the measured density (root mean square) in 45 oxide glasses and dense films.", "g_per_cm3": 2.05}, "thermal_conductivity": {"method": "Calculated by the harmonic theory of Allen and Feldman, in r²SCAN+rVV10 without spin, by our plane-wave PAW DFT code. That relaxed the cell's atoms again at its volume, to 0.003 eV/Å, and found its force constants by perturbation theory, at 500 eV and Γ. They were interpolated to 4×4×4 wavevectors, with the long-ranged forces of the Born charges. A mode's diffusivity sums its couplings to the others by the heat flux, and we gave that sum's delta function a Gaussian's standard deviation of 1.8 meV, which is four spacings of the lower half of the modes. The modes have Bose–Einstein statistics, and the structure is frozen at every temperature. Anharmonicity, the long free paths of sound waves, any electrons' heat and a film's interfaces are left out.", "known_error": "It usually reads low, and it failed its check on films. For about 55 bulk oxide glasses at room temperature, it gave a median 0.8 of the measured value, and 0.65 to 1.1 for eight in ten. About a quarter of those were measured as diffusivities, which we multiplied by our own heat capacities. For 19 oxide and nitride films the median was 0.8 too, but that range was 0.5 to 1.6, and it predicted the changes between one laboratory's films no better than assuming none. In–Zn and In–Ga–Zn oxides read 0.45 to 0.75, and no oxide of Hf or Zr could be checked. Other temperatures are nearly unchecked, and the cold values can be much lower still, as Si₃N₄'s was at 100 K.", "at_300_k_w_per_m_k": 0.71, "along_x_y_and_z_at_300_k_w_per_m_k": [0.71, 0.715, 0.704], "by_temperature_w_per_m_k": {"100 K": 0.339, "150 K": 0.476, "200 K": 0.575, "250 K": 0.651, "300 K": 0.71, "400 K": 0.796, "500 K": 0.854, "600 K": 0.893}}, "dielectric_response": {"method": "Perturbation theory in r²SCAN+rVV10 by our DFT code, on a shifted 2×2×2 mesh, with the ions' part from the harmonic modes at Γ. One soft mode can dominate that part in a cell.", "known_error": "These weren't themselves checked against measurements. In 356 oxide cells both constants were a median 2% above those of a method in VASP, whose static constant erred by about 25% against measured oxides. That one was 1.6 to 1.8 times too high for five of nine films with much La or Zr, and only 0.4 to 0.6 of the four highest measured constants, those of Nb₂O₅, SrTa₂O₆, LaLuO₃ and a bismuth borate.", "electronic_dielectric_constant": 2.3, "static_dielectric_constant": 3.86, "mean_born_charges_e": {"B": 2.02, "N": -1.81, "O": -1.63, "Si": 3.16}}, "notes_on_the_results": {"caution": ["In this cell, as last relaxed in r²SCAN+rVV10 by our DFT code, boron has only two neighbours within 2 Å at 2 of 16 sites. The learned potential's fast quench often leaves such atoms, which a real glass needn't have. In r²SCAN+rVV10, cells with them typically have a harmonic mode at 1,800 to 2,100 cm⁻¹, which cells without them lack."]}, "run_times": ["r²SCAN+rVV10 relaxation, perturbation theory with a field and Allen–Feldman sums in our DFT code (102 atoms): 390 s on 16 vCPUs (AMD EPYC)."]}